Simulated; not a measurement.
{"formula": "Li2SrCaCl6", "space_group": "R3", "property": "effective masses", "method": {"name": "r²SCAN+rVV10 without spin–orbit coupling or phonons, as the bare bands' conductivity masses, averaged over each edge's carriers at 300 K", "program": "The DFT code and BoltzTraP2 26.3.1", "known_error": "We have no test on bands as narrow as its holes', whose masses depend strongly on the functional, and whose real carriers often hop as small polarons, while in our tests the electrons' masses of 12 semiconductors were 8% off HSE06's."}, "notes": ["A carrier's mass is the harmonic mean over directions.", "The distance to the next band is the least at one k-point, among the states within 0.1 eV of the edge.", "The remaining notes are on the crystal's structure and ground state.", "The gap of a halide in r²SCAN+rVV10 is typically 25 to 35% too narrow, by our tests."], "structure": {"cell": {"a": 6.752, "c": 17.897}, "sites": [["Li", "3a", 0, 0, 0], ["Li", "3a", 0, 0, 0.4964], ["Sr", "3a", 0, 0, 0.2078], ["Ca", "3a", 0, 0, 0.7002], ["Cl", "9b", 0.0051, 0.3733, 0.7605], ["Cl", "9b", 0.0085, 0.6084, 0.2624]], "relaxed_in": "r²SCAN+rVV10", "starting_structure": "a calculated one from the Alexandria database"}, "values": {"electron_mass_mₑ": 0.48, "electron_masses_by_direction_mₑ": {"in the ab plane": 0.47, "along c": 0.49}, "electron_density_of_states_mass_mₑ": 0.47, "effective_density_of_conduction_states_at_300_K_per_cm3": 8e+18, "conduction_bottom_at": "Γ", "distance_to_the_next_conduction_band_eV": 0.64, "hole_mass_mₑ": 3.7, "hole_masses_by_direction_mₑ": {"in the ab plane": 9.0, "along c": 1.7}, "hole_density_of_states_mass_mₑ": 4.3, "effective_density_of_valence_states_at_300_K_per_cm3": 2.3e+20, "valence_top_at": "Γ", "distance_to_the_next_valence_band_eV": 0.02}, "ground_state": {"method": "r²SCAN+rVV10", "program": "dft", "energy_above_hull_meV_per_atom": 42, "magnetic_order": "none"}, "run_times": {"this_property": ["r²SCAN+rVV10 single point with band energies, 2 runs (10 atoms, 50 k-points): 11 s (bands at 6 k-points) and 24 s (bands at 40 k-points) on 4 vCPUs (Intel Xeon).", "r²SCAN+rVV10 single point with band energies, 4 runs (10 atoms, 50 k-points): from 6 s (bands at 99 k-points) to 21 s (bands at 247 k-points) on 16 vCPUs (Intel Xeon), summing to 60 s.", "BoltzTraP2, band interpolation and Boltzmann transport (10 atoms, 8 bands, 364 irreducible k-points): 22 s on 4 vCPUs (AMD EPYC).", "Together these used 20 vCPU-minutes."]}}